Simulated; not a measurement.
{"property": "capture of carriers at a defect's level", "host": "wurtzite ZnO", "formula": "ZnO", "space_group": "P6_3mc", "defect": "N on a site of O", "symbol": "N_O", "level": "(+1/0)", "series": ["Capture at the levels of N_O in wurtzite ZnO", "Capture at the (+1/0) level of N_O in wurtzite ZnO, alone and with a neighbouring defect", "Capture at the (+1/0) level of defects on a site of O in wurtzite ZnO", "Capture at the (+1/0) level of N on an anion's site, in several hosts"], "method": "Every value is calculated by DFT, and not measured, in our plane-wave PAW DFT code. Each is under its method's name: the screened hybrid HSE06; DD-r²SCAN, which is r²SCAN with a share of 1/ε∞ = 0.229 of unscreened exact exchange; the middle-range hybrid HISS; or plain r²SCAN, whose gap is too narrow. The cell has 140 sites, on r²SCAN's lattice, with one mean-value k-point and smooth cutoffs centred on 510 eV (HSE06 and HISS) and 540 eV (DD-r²SCAN and r²SCAN). Each charge's start came from a search of many sites, shapes and spins in r²SCAN and HSE06, on an earlier build. HSE06 relaxed those starts. To find two states that a downhill path joins, one charge's structure is then given the other charge and relaxed. Each method relaxed both states at those spins, and followed each along the line through the minima, with closed shells kept unpolarised. Lower electronic states were searched for at both minima's structures, and not at the other points. The points take a looser SCF tolerance than the default, which moved a test's energy by under 0.2 meV. Where the carrier leaves its orbital on the defect, the difference of the two curves is extended as a straight line. Levels have Kumagai and Oba's correction (Phys. Rev. B 89, 195205), and count from that method's own band edges. The ions beyond the cell are added, as a second vibration that a point charge displaces, to the relaxation energies, Huang–Rhys factors, light, barriers and cross-sections. Cross-sections follow Alkauskas, Yan and Van de Walle (Phys. Rev. B 90, 075202), on each method's anharmonic curves. All take HSE06's electron–phonon coupling with the bands within 26 meV of the edge, uncorrected for the cell's charge, and a point charge's Sommerfeld factor at HSE06's harmonic mean mass. That analysis is by our own code. There is no spin–orbit coupling, dispersion term, vibrational entropy or narrowing of the gap by vibrations.", "lab_check": {"result": "This kind missed most of the marks that were set before it was compared with measurements. Only its levels passed. The figures are HSE06's, mostly for Si, Ge and GaN, and no gate oxide or silicon nitride was checked.", "levels": "Passed in HSE06 and DD-r²SCAN, and missed in the other two. 55 of 57 were found, and missed by 0.13 eV on average (10% of the gap), and by up to 0.67. DD-r²SCAN's missed by 0.13, HISS's by 0.18 and r²SCAN's by 0.28. Differences within a host missed by 0.14 eV, which is 90% of their mean size, though those over 0.2 eV had the right sign in 93% of pairs. The only three in oxides (Ga₂O₃ and ZnO) were all about 0.4 eV too shallow (34 to 71% of their depth). HSE06's gaps of GaN and AlN are 8% too narrow, and the other hybrids' 5 to 16% too wide. Oxides' gaps may be further off.", "relaxation_energies": "Missed. 20 were too large by 0.17 eV on average (53% of the measured mean), as an offset and not a factor, and the other hybrids' were larger still. In GaN about 0.07 eV of that comes from how the measured ones are defined. Changes within a host were good to 28%, and those over 0.1 eV had the right sign in 96% of pairs. Ten phonon energies were 37% too low, largely as they leave out the ions beyond the cell.", "light": "Missed. All 16 energies were too low, by 0.45 eV on average (17%; DD-r²SCAN's missed by 12% and HISS's by 11%) and by up to 1.3 in ZnO, though changes over 0.2 eV within a host all had the right sign. Ten widths in GaN were within 11% on average, but their order was unreliable.", "cross_sections": "Missed badly. 30 of 44 got a value. The 16 that release under three times their relaxation energy were off by a median factor of 10, and by up to 10⁵. The other 14 were off by a median factor of about 6,000, and by up to 10¹⁰ or more, nearly all too low, as were all 7 at attractive centres.", "barriers": "Missed. The cross-sections' own had a value for only 11, which missed by 0.02 eV on average, or as much as their size. Of the 16 classical barriers on the curves, 8 were under 0.1 eV, and the rest were 0.12 to 2.3 eV. So a high barrier or a small cross-section here doesn't show that the real capture is slow."}, "known_error": "A random sample, of 69 levels of 25 defects, was repeated in HSE06 in a cell about twice as large, at one k-point. In gaps over 2 eV the levels moved by 0.3% of the gap on average, the relaxation energies by 1.5% of their mean and the barriers by 5% of theirs. In narrower gaps those were 1.3%, 7% and 27%, the last mostly in a few cases. Cross-sections typically moved under twofold, but at worst by over 10⁵ (in Ge). By the later, fuller set of those repeats, about one in nine distances between the minima, and one in seven Huang–Rhys factors, moved by 10% or more. Searching 26 crossings in all coordinates changed their barriers by about 20% of their mean, and lowered 5 by over 0.1 eV. In a small cell, VASP's HSE06 repeated 172 sums of the two relaxation energies to 0.3% of their mean in the wider gaps, and to 0.5% in the narrower. In one more it ended in another electronic state, and was 55% higher. A barrier that rests on an extended curve is rough. Searching 61 defects again, with three times the random moves, found a lower state at 7 of their 183 stable charges (4%).", "definitions": "Q is the mass-weighted distance along the straight line from the higher charge's minimum (x = 0) to the lower's (x = 1). A charge's relaxation energy is its energy at the other's structure above its own minimum. Its phonon energy is from the cell's curvature along Q about that minimum, and its Huang–Rhys factor counts the phonons in its relaxation. A barrier on the curves is the least classical energy at which the two states meet, with the carrier at its band's edge. Tunnelling or a crossing off the line can make a real activation energy far lower, and a repulsive centre's field adds to it. Marcus's is (released − λ)²/4λ, for the mean relaxation energy λ, where the two are within twofold. A capture is inverted if it releases more than the final charge's relaxation energy. Light's energies are vertical ones, between the level and that band's edge. They're given where they lie in the gap and both charges keep the carrier on the defect, and don't show that it glows. A width is at half height, for a Gaussian. It takes one vibration along the line for all those in the cell, and so is narrower than they would give wherever soft and stiff ones both take part. A cross-section is for direct capture by many phonons alone, into one final structure, and is the coefficient over √(3kT/m), with the density-of-states mass. It leaves out capture through excited or hydrogen-like states, other vibrations, Auger capture and light, so a real one can be far larger. The carrier is taken to be in its band, though many oxides trap holes by themselves. A host's atom between the sites, with an empty site beside it, has sometimes just swung aside by about 1 Å, with its bonds whole. A small v is a vacancy.", "notes_with_values_in_HSE06_unless_they_name_another_method": ["Some of these results are doubtful; see the notes after them."], "band_gap_eV": {"HSE06": 2.54, "DD-r²SCAN": 3.35, "HISS": 3.46, "r²SCAN": 1.26}, "level_above_valence_band_eV": {"HSE06": 0.36, "DD-r²SCAN": 0.83, "HISS": 0.87, "r²SCAN": -0.1}, "distance_between_the_minima_u½Å": {"HSE06": 3.28, "DD-r²SCAN": 3.13, "HISS": 3.44, "r²SCAN": 1.4}, "longest_move_of_an_atom_Å": {"HSE06": 0.22, "DD-r²SCAN": 0.21, "HISS": 0.25, "r²SCAN": 0.06}, "part_of_each_relaxation_energy_from_ions_beyond_the_cell_eV": 0.21, "states": [{"charge": 1, "net_spin_μB": 2, "structure_in_HSE06": "One N lies on a 4-fold site of O, with 4 Zn at 2.01 to 2.26 Å.", "relaxation_is_a_rough_one_from_an_extended_curve_in": "r²SCAN", "relaxation_energy_eV": {"HSE06": 0.56, "DD-r²SCAN": 0.68, "HISS": 0.86, "r²SCAN": 0.26}, "phonon_energy_meV": {"HSE06": 17, "DD-r²SCAN": 20, "HISS": 21, "r²SCAN": 15}, "Huang_Rhys_factor": {"HSE06": 23.0, "DD-r²SCAN": 27.0, "HISS": 35.0, "r²SCAN": 6.2}}, {"charge": 0, "net_spin_μB": 1, "structure_in_HSE06": "One N lies on a 4-fold site of O, with 4 Zn at 1.96 to 2.02 Å.", "relaxation_energy_eV": {"HSE06": 0.82, "DD-r²SCAN": 1.02, "HISS": 1.23, "r²SCAN": 0.29}, "phonon_energy_meV": {"HSE06": 24, "DD-r²SCAN": 29, "HISS": 31, "r²SCAN": 20}, "Huang_Rhys_factor": {"HSE06": 28.0, "DD-r²SCAN": 31.0, "HISS": 36.0, "r²SCAN": 7.3}}], "electron_capture": {"reaction": "N_O(+1) + e⁻ → N_O(0)", "centre": "attractive", "energy_released_eV": {"HSE06": 2.19, "DD-r²SCAN": 2.52, "HISS": 2.59, "r²SCAN": 1.36}, "barrier_rests_on_an_extended_curve_in": "HSE06, DD-r²SCAN, HISS and r²SCAN", "Marcus's_barrier_eV": {"HSE06": 0.81, "DD-r²SCAN": 0.82, "HISS": 0.57, "r²SCAN": 1.07}, "emitted_light_eV": {"HSE06": 1.37, "DD-r²SCAN": 1.5, "HISS": 1.36, "r²SCAN": 1.07}, "its_width_at_0_K_eV": {"HSE06": 0.4, "DD-r²SCAN": 0.46, "HISS": 0.48, "r²SCAN": 0.3}, "absorbed_light_that_frees_the_carrier_eV": {"DD-r²SCAN": 3.2, "HISS": 3.45}, "doubts_on_the_cross_section": "With the coupling at N_O(+1) instead, HSE06 gives 9e-22 cm². An attractive centre often captures much faster through its hydrogen-like states.", "direct_multiphonon_cross_section_at_300_K_cm²": {"HSE06": 4.2e-20, "DD-r²SCAN": 3.5e-20, "HISS": 5.1e-19, "r²SCAN": 3.8e-22}, "its_range_among_the_hybrids_in_decades": 1.2, "in_HSE06": {"coupling_eV_per_u½Å": 0.0064, "coupling_taken_at": "N_O(0)", "Sommerfeld_factor_at_300_K": 8.9, "coefficient_at_300_K_cm³_per_s": 9.8e-13, "cross_section_cm²": {"150 K": 8.7e-22, "450 K": 5.5e-19}, "its_activation_energy_near_300_K_eV": 0.17}}, "hole_capture": {"reaction": "N_O(0) + h⁺ → N_O(+1)", "centre": "neutral", "energy_released_eV": {"HSE06": 0.36, "DD-r²SCAN": 0.83, "HISS": 0.87, "r²SCAN": -0.1}, "barrier_rests_on_an_extended_curve_in": "DD-r²SCAN", "barrier_on_the_curves_eV": {"HSE06": 0.03, "DD-r²SCAN": 0.01, "HISS": 0.0}, "Marcus's_barrier_eV": {"HSE06": 0.04, "DD-r²SCAN": 0.0, "HISS": 0.01, "r²SCAN": 0.13}, "emitted_light_eV": {"DD-r²SCAN": 0.15}, "absorbed_light_that_frees_the_carrier_eV": {"HSE06": 1.18, "DD-r²SCAN": 1.85, "HISS": 2.1, "r²SCAN": 0.19}, "doubts_on_the_cross_section": "A value over 2.5e-14 cm² passes what s-wave scattering allows at 300 K, so it only shows that the capture is very fast.", "direct_multiphonon_cross_section_at_300_K_cm²": {"HSE06": 2.4e-14, "DD-r²SCAN": 3.7e-14, "HISS": 5.8e-14, "r²SCAN": 3.8e-17}, "its_range_among_the_hybrids_in_decades": 0.4, "in_HSE06": {"coupling_eV_per_u½Å": 0.036, "coupling_taken_at": "N_O(+1)", "Sommerfeld_factor_at_300_K": 1.0, "coefficient_at_300_K_cm³_per_s": 2.1e-07, "cross_section_cm²": {"150 K": 3.2e-14, "450 K": 2e-14}, "its_activation_energy_near_300_K_eV": -0.01}}, "agreement_between_methods": {"the_level_lies": {"in the gap's lower half": "HSE06, DD-r²SCAN and HISS", "outside the gap": "r²SCAN"}, "the_lower_barrier_on_the_curves_is": {"the hole's": "HSE06, DD-r²SCAN, HISS and r²SCAN"}, "the_electron's_capture_is": {"inverted": "HSE06, DD-r²SCAN, HISS and r²SCAN"}, "the_hole's_capture_is": {"not inverted": "HSE06 and r²SCAN", "inverted": "DD-r²SCAN and HISS"}, "range_of_λ_among_the_hybrids_as_percent_of_its_mean": 41}, "atoms_in_HSE06": {"orbital_that_takes_the_carrier": "By Löwdin's projections at x = 0.5 and one k-point, which can make like atoms differ, it has 57% on N1 (mostly p), and 4% on the half of the atoms that is furthest from the defect.", "bonds_and_near_distances_that_change_most_Å_from_+1_to_0": ["Zn4–N1 2.263 → 2.024", "Zn3–N1 2.182 → 1.972", "Zn3–O1 1.925 → 1.996", "Zn3–O3 1.919 → 1.983", "Zn4–O2 1.916 → 1.975", "Zn1–O4 1.935 → 1.989"], "columns": "atom | place at x = 0, in Å from the defect's middle | move to x = 1, in Å | moments at x = 0 and 1, in μB | Bader charges likewise", "nearest_atoms": ["N1 | 0.00 0.00 0.00 | 0.01 -0.06 -0.04 | 1.29 0.61 | -0.83 -1.23", "Zn1 | 1.72 0.87 0.56 | -0.12 -0.01 0.06 | 0.07 0.04 | 1.29 1.26", "Zn2 | -1.73 0.87 0.55 | 0.12 0.05 -0.05 | 0.07 0.05 | 1.29 1.27", "Zn3 | 0.00 -2.10 0.61 | 0.05 0.14 -0.10 | 0.09 0.05 | 1.30 1.27", "Zn4 | -0.01 -0.06 -2.26 | -0.07 -0.05 0.20 | 0.08 0.07 | 1.30 1.28", "O1 | 0.00 -1.92 2.52 | 0.01 -0.01 -0.02 | 0.05 0.03 | -1.28 -1.30", "O2 | 1.62 0.87 -2.66 | -0.06 -0.03 0.03 | 0.03 0.05 | -1.29 -1.29", "O3 | -1.62 -2.85 -0.07 | 0.02 -0.03 0.01 | 0.03 0.01 | -1.29 -1.30", "O4 | 3.29 -0.08 -0.07 | -0.05 0.02 0.03 | 0.00 0.01 | -1.30 -1.30"]}, "curves_in_HSE06": {"columns": "x | Q in u½Å | the cell's energy in eV above its own minimum, of N_O(+1) | of N_O(0). Brackets mark a point that the curve leaves out, as one charge's electrons are changing their state there or before it, and a dash one that wasn't obtained.", "points": ["-2.50 | -8.22 | 2.604 | –", "-1.85 | -6.07 | 1.403 | –", "-1.22 | -4.01 | 0.605 | (2.702)", "-0.61 | -2.00 | 0.148 | 1.491", "0.00 | 0.00 | 0.000 | 0.608", "0.25 | 0.82 | 0.024 | 0.352", "0.50 | 1.64 | 0.093 | 0.163", "0.75 | 2.46 | 0.205 | 0.043", "1.00 | 3.28 | 0.355 | 0.000", "1.46 | 4.79 | (0.694) | 0.178", "1.82 | 5.98 | – | 0.639", "2.17 | 7.12 | – | 1.438", "2.51 | 8.23 | – | 2.645"]}, "host_crystal": {"primitive_cell_Å": ["3.2354 0.0000 0.0000", "-1.6177 2.8020 0.0000", "0.0000 0.0000 5.2115"], "supercell_matrix": [[2, 4, -1], [1, -3, -1], [-4, -3, -1]], "nearest_image_Å": 12.4, "means_over_directions_in_r²SCAN": {"optical_permittivity": 4.36, "static_permittivity": 9.08, "mean_longitudinal_optical_phonon_meV": 70}, "masses_of_one_band_and_valley_in_HSE06": {"electron": {"density_of_states": 0.25, "harmonic_mean": 0.25}, "hole": {"density_of_states": 1.7, "harmonic_mean": 0.7}}}, "notes_on_the_results": {"notes_with_values_in_HSE06_unless_they_name_another_method": ["N_O(+1) is never the lowest charge (a negative U), by at least 0.12 eV: +3 and 0 are equal at 0.47 eV from the valence band's edge.", "In r²SCAN the level lies outside the gap, so one of the two charges would give up its carrier to a band."]}, "run_times": ["HSE06 relaxation and search for lower electronic states in our DFT code, 2 runs (140 atoms): 30 to 63 s each on one H200.", "HSE06 relaxation and search for lower electronic states in our DFT code (140 atoms): 31 s on one H100.", "HSE06 in our DFT code: both charges' relaxations, the points of both curves, and the searches for lower electronic states (140 atoms): 233 s on one H200.", "HSE06 relaxation of the perfect supercell, and band edges in the primitive cell, in our DFT code (140 atoms): 13 s on one H200.", "HSE06 electron–phonon couplings with the band edges in our DFT code (140 atoms): 146 s on one H200.", "DD-r²SCAN in our DFT code: both charges' relaxations, the points of both curves, and the searches for lower electronic states (140 atoms): 342 s on one H200.", "DD-r²SCAN relaxation of the perfect supercell, and band edges in the primitive cell, in our DFT code (140 atoms): 17 s on one H200.", "HISS in our DFT code: both charges' relaxations, the points of both curves, and the searches for lower electronic states (140 atoms): 295 s on one H200.", "HISS relaxation of the perfect supercell, and band edges in the primitive cell, in our DFT code (140 atoms): 26 s on one H200.", "r²SCAN in our DFT code: both charges' relaxations, the points of both curves, and the searches for lower electronic states (140 atoms): 547 s on 32 vCPUs (AMD EPYC).", "r²SCAN relaxation of the perfect supercell, and band edges in the primitive cell, in our DFT code (140 atoms): 12 s on 32 vCPUs (AMD EPYC)."]}